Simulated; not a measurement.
{"formula": "Ca2Si5N8", "space_group": "Cc", "property": "vacancy", "of": {"defect": "Ca vacancy", "site": ["Ca", "4a", 0.1093, 0.2464, 0.6957], "charge": 0}, "method": {"name": "r²SCAN supercell, relaxed in a fixed cell", "program": "dft", "known_error": "In 25 pure metals the vacancy's energy was 0.3 eV from the measured one on average and up to 1.1 eV off, and five vacancies other than O's in compounds with a gap were 0.2 to 1.1 eV too low; no alloy or metallic compound was checked, and of magnetic compounds only two oxides, whose O vacancies were 0.3 and 0.9 eV too high."}, "notes": ["It is in a supercell of 90 atoms that repeats every 10.0 Å.", "In the compound the chemical potential of Ca is at most its element's, and wherever it is lower, the vacancy costs less by as much.", "Only the neutral defect was calculated, though in a crystal with a gap a charged one may cost less.", "An element's sites are numbered in the order in which the structure lists them.", "The remaining notes are on the crystal's structure and ground state.", "The gap in r²SCAN is typically 20 to 30% too narrow, by our tests."], "caution": "Some of these results are doubtful; see the notes after them.", "structure": {"cell": {"a": 14.338, "b": 5.599, "c": 9.679, "beta": 111.99}, "sites": [["Ca", "4a", 0, 0.2361, 0], ["Ca", "4a", 0.1093, 0.2464, 0.6957], ["Si", "4a", 0.0571, 0.1941, 0.3511], ["Si", "4a", 0.2538, 0.0034, 0.061], ["Si", "4a", 0.2552, 0.2904, 0.3159], ["Si", "4a", 0.3549, 0.4977, 0.124], ["Si", "4a", 0.3618, 0.208, 0.866], ["N", "4a", 0.1283, 0.0098, 0.4944], ["N", "4a", 0.1306, 0.3437, 0.271], ["N", "4a", 0.2949, 0.258, 0.1677], ["N", "4a", 0.295, 0.017, 0.4138], ["N", "4a", 0.3027, 0.2476, 0.6737], ["N", "4a", 0.3331, 0.4859, 0.9329], ["N", "4a", 0.4803, 0.4968, 0.7155], ["N", "4a", 0.4861, 0.1395, 0.9275]], "relaxed_in": "r²SCAN", "starting_structure": "a calculated one from the Materials Project"}, "values": {"formation_energy_with_its_atom_put_in_its_element_eV": 7.14, "the_same_with_no_atom_moved_eV": 7.87, "element_as": "fcc Ca (space group Fm-3m)", "change_of_net_moment_muB": 2.0}, "ground_state": {"method": "r²SCAN", "program": "dft", "energy_above_hull_meV_per_atom": 0, "magnetic_order": "none"}, "notes_on_the_results": {"notes": ["Of the sites that DFT relaxed, the cheapest is Ca2.", "Relaxing moves the nearest atoms: 5 N by 0.11 Å outwards on average.", "The crystal's gap in r²SCAN is 3.80 eV, and the vacancy leaves 1.0 empty states in it, about 0.3 eV above the valence band, and 1.0 holes in the valence band or near it. Electrons or holes crowd the band of so small a cell, and an estimate of that, 0.03 eV, has been taken off the energy.", "Many real oxides, nitrides and halides trap a hole on one or two anions beside a cation's vacancy, and a functional without exact exchange tends to spread it. So such a vacancy's empty levels may lie much deeper in the gap, and nothing here shows that it is a shallow acceptor.", "A learned potential (PET-OMat) gave DFT its first guesses, and found no other low minimum by pushing the atoms around this vacancy. From the undistorted crystal, DFT reached the same energy. Eight further starting structures for DFT had a new bond between two of the vacancy's anions. Those gave no clearly lower form. Also relaxed: Ca1, 0.14 eV higher (its largest move is Ca's 0.37 Å)."]}, "run_times": {"this_property": ["The learned potential PET-OMat, relaxations of a supercell with a vacancy (89 atoms, 2 defect positions): 1.7 min on 16 vCPUs (Intel Xeon).", "r²SCAN relaxation in a fixed cell, 25 runs (8 k-points): from 28 s (90 atoms, 5 steps) to 1.8 min (89 atoms, spin-polarised, 9 steps) on 16 vCPUs (AMD EPYC), summing to 27 min.", "r²SCAN single point, 53 runs: from 13 s (30 atoms, 54 k-points) to 89 s (89 atoms, 18 k-points, spin-polarised) on 16 vCPUs (AMD EPYC), summing to 40 min.", "r²SCAN single point (30 atoms, 24 k-points): 18 s on 4 vCPUs (AMD EPYC).", "Together these used 18 vCPU-hours.", "Its runs, timed or not, include those on the perfect crystal, but not any shared ones behind its element's energy."]}}